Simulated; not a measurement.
{"material": "amorphous SiO₂/largely crystalline HfO₂ with an oxide layer of 75% Ho and 25% Ba", "family": "dipole layers between amorphous silica and largely crystalline hafnia", "design": {"dopant": "Ba", "codopant": "Ho", "share": 75}, "added_cations_1e14_per_cm2": {"Ba": 1.81, "Ho": 5.44}, "method": "Learned potentials made this structure. NEP89 quenched the two films, and PET-MAD relaxed them, and then, with every mass set to 25 u, melted the middle of the stack at 5000 K, held it at 3200 K for 4.5 ps, cooled it to 1400 K in 9 ps and then to 100 K, and relaxed it. r²SCAN in our DFT code at 500 eV (PAW, Γ point, dipole correction) then relaxed it for up to 12 steps, towards 0.12 eV/Å. Atoms tagged 0 stayed where the potentials put them, and those tagged 2 moved as one body. The undoped stacks' and crystalline oxides' values were calculated beforehand in our DFT code, with the same PAW files. A threshold shift is the vacuum step of a blank, which is the same stack with a layer of HfO₂, less this stack's. The learned potential is poor for open 4f shells, so it melted Y in place of Ho, and only the DFT relaxation tells the two apart. There Ho is trivalent, with its 4f electrons held in the core, so their levels are left out of the gap.", "check_against_measurements": "This method missed its check: for six elements, differences between mean shifts were 0.32 V off, where 0.25 was allowed and predicting no change gives 0.44. That supports a large change's direction, and not its size. The other quantities are unchecked. No measured shift was compared for Ba. No measured shift was compared for Ho.", "limits": "There is no silicon channel, gate metal or fixed charge, and the layer was put at the interface by hand. The potentials have no explicit long-range electrostatics. PET-MAD's energies favour large dipoles more than r²SCAN's do, so it probably exaggerates differences between layers. The slab's free faces can set its gap. The melt's height is fixed by an assumed volume for each oxide, which the added thickness mostly repeats.", "note": "This is one small glass. Its step scatters from glass to glass by 0.6 to 1.2 V, depending on the layer, so only the mean of many is a prediction. A state's shares are as our DFT code divides it among the atoms, and another division would give other shares.", "caution": "Some of these results are doubtful; see the notes after them.", "zero_of_the_shifts": "The blank only adds HfO₂ to HfO₂, which should shift nothing, yet its vacuum step lies 0.26 ± 0.05 V from that of the stack with no layer, for an unknown cause. So the zero of these shifts is unsure by about that much, and those from the blank were mostly more negative than the measured ones.", "threshold_shift_of_all_cells_V": {"mean": -0.553, "standard_error": 0.078, "cells": 128, "mean_from_the_stack_with_no_layer": -0.289}, "r2SCAN": {"vacuum_step_hafnia_less_silica_eV": -1.623, "slab_gap_eV": 4.056, "highest_filled_state_shares": {"Si": 0.04, "O": 0.95, "Hf": 0.0, "Ho": 0.0, "Ba": 0.0}, "lowest_empty_state_shares": {"Si": 0.0, "O": 0.39, "Hf": 0.61, "Ho": 0.0, "Ba": 0.0}, "threshold_shift_V": -0.155, "largest_force_left_eV_per_angstrom": 0.107, "dopants": {"Ba": {"effective_coordination_number": 6.06, "oxygen_bond_angstrom": 2.796, "share_of_its_oxygens_on_Si": 0.79, "share_of_its_oxygens_on_Hf": 0.21}, "Ho": {"effective_coordination_number": 5.0, "oxygen_bond_angstrom": 2.24, "share_of_its_oxygens_on_Si": 0.43, "share_of_its_oxygens_on_Hf": 0.52}}, "Si_O_Si_bridges": 45, "oxygens_on_one_Si": 8, "O_O_bonds": 0}, "structure_from_the_learned_potentials": {"cell_angstrom": [10.5, 10.5, 29.0], "elements": "Si O O Si O O O O O O O O O O Si O O O O Si O Si O Si O O O Si O O Si O Si Si O O O O O Si O O Si Si Si Si Si O O O O O O Si Si O O O Si Si Si Si O O O O O O Si Si O O O O O Hf O O Hf Hf O O O Hf Hf O Hf O Hf O O Hf O O O O O O O O O O Hf Hf O Hf O Hf Hf Hf O O Hf O O O O O O O O Hf O O O O O O Hf O O Hf O Hf Hf O Hf O Hf Hf Hf O O O O O O Ho Ho O O O O O Ba Ho O Ba O Ho Ho Ho O", "tags": "0110000011001011011111110101001001100110111010111110011011000011000001101222211212122212221112222212212111211111211122111211212112221111222121221111111111111111111", "positions_angstrom": [[5.218, 5.362, 7.772], [1.137, 5.944, 11.378], [8.706, 3.563, 9.196], [4.324, 3.213, 5.883], [1.137, 1.319, 5.699], [6.629, 0.207, 5.901], [0.399, 10.289, 7.853], [4.559, 6.758, 7.213], [3.918, 2.608, 9.381], [2.923, 1.218, 12.074], [2.836, 3.386, 5.241], [2.194, 7.564, 6.429], [0.621, 8.081, 9.89], [7.838, 1.337, 8.018], [2.388, 2.278, 8.95], [9.199, 6.16, 9.929], [4.456, 1.588, 6.012], [9.058, 9.495, 9.406], [4.746, 5.205, 14.325], [9.408, 0.677, 13.072], [5.235, 5.339, 9.376], [3.897, 10.307, 8.981], [2.588, 0.684, 8.715], [4.692, 3.849, 10.118], [0.028, 6.51, 5.28], [8.899, 10.026, 12.046], [10.154, 7.907, 7.434], [10.391, 6.884, 10.874], [5.563, 3.87, 5.007], [4.366, 4.037, 7.305], [1.704, 2.067, 12.735], [4.326, 9.26, 6.06], [7.028, 4.199, 5.709], [9.596, 4.883, 8.917], [9.583, 7.378, 12.175], [3.38, 8.829, 8.425], [7.637, 2.713, 5.917], [4.228, 10.099, 10.54], [5.613, 1.26, 12.2], [1.472, 2.885, 5.977], [6.008, 6.008, 12.164], [6.861, 9.2, 10.693], [6.547, 1.929, 13.343], [0.607, 7.782, 6.111], [1.565, 4.311, 10.696], [0.201, 0.11, 6.232], [8.135, 10.158, 10.567], [4.697, 3.867, 11.773], [6.511, 3.554, 13.483], [8.198, 1.775, 13.293], [4.296, 9.616, 13.099], [1.792, 2.91, 7.569], [9.182, 0.542, 5.92], [5.466, 4.704, 12.931], [7.604, 2.362, 9.318], [9.522, 5.233, 7.33], [6.231, 3.078, 9.738], [1.46, 2.652, 10.196], [10.381, 8.952, 8.666], [7.81, 1.194, 6.417], [5.103, 0.162, 6.453], [3.623, 8.076, 6.999], [0.615, 4.706, 9.355], [7.984, 1.267, 10.464], [5.194, 0.178, 8.061], [0.514, 9.245, 5.396], [6.644, 5.122, 7.004], [0.252, 3.848, 5.504], [9.777, 5.136, 5.743], [4.268, 0.314, 12.036], [1.588, 3.68, 12.334], [8.309, 4.967, 5.021], [7.128, 3.452, 16.593], [5.468, 8.48, 22.168], [5.469, 5.761, 21.984], [1.971, 7.015, 23.566], [1.97, 5.762, 21.984], [9.037, 4.323, 18.499], [8.992, 5.769, 19.893], [5.466, 1.76, 23.557], [7.228, 9.782, 20.382], [3.716, 0.467, 23.922], [0.013, 1.787, 19.794], [7.217, 9.597, 22.454], [0.218, 4.352, 22.472], [1.965, 3.235, 22.175], [3.8, 8.822, 17.99], [7.214, 2.907, 23.992], [8.964, 1.76, 23.56], [8.967, 3.238, 22.179], [7.41, 9.737, 16.232], [3.778, 3.574, 18.383], [5.174, 7.686, 16.979], [7.216, 8.161, 23.988], [1.961, 0.511, 21.971], [8.971, 5.766, 21.99], [8.964, 0.513, 21.971], [1.969, 8.482, 22.168], [7.74, 6.998, 16.542], [0.215, 2.906, 23.993], [5.466, 0.509, 21.97], [5.468, 4.895, 18.193], [3.717, 4.35, 22.464], [1.751, 0.569, 19.871], [0.295, 4.666, 20.372], [5.508, 6.014, 19.911], [3.719, 8.163, 23.987], [2.052, 6.142, 19.744], [7.214, 3.186, 18.622], [0.387, 3.335, 18.553], [7.305, 1.802, 20.201], [3.731, 4.679, 20.274], [5.468, 7.013, 23.567], [3.682, 9.985, 16.362], [3.991, 7.249, 19.783], [7.178, 4.576, 20.329], [7.214, 0.465, 23.927], [3.721, 5.718, 23.939], [5.257, 2.237, 18.789], [7.268, 6.995, 19.396], [8.382, 1.551, 18.046], [3.718, 9.598, 22.45], [5.617, 9.738, 18.419], [1.951, 4.775, 18.28], [7.218, 5.718, 23.944], [1.642, 10.159, 18.052], [8.968, 8.484, 22.176], [0.214, 9.779, 20.321], [8.874, 0.455, 19.774], [5.468, 3.234, 22.173], [0.226, 5.719, 23.947], [1.964, 1.76, 23.559], [3.492, 3.165, 16.512], [5.658, 0.569, 19.914], [7.144, 8.445, 17.839], [9.542, 0.073, 14.581], [0.219, 9.6, 22.452], [0.213, 0.465, 23.927], [8.97, 7.017, 23.572], [0.342, 8.544, 18.094], [7.217, 4.352, 22.469], [3.653, 10.191, 20.115], [3.715, 2.907, 23.988], [0.222, 8.163, 23.986], [0.257, 1.341, 12.512], [0.06, 8.015, 16.293], [2.172, 7.558, 18.216], [8.11, 1.415, 15.919], [6.202, 5.46, 16.131], [3.076, 4.769, 10.234], [0.434, 2.573, 16.769], [6.986, 8.217, 13.937], [6.191, 1.142, 14.726], [8.946, 9.335, 18.401], [3.595, 7.197, 10.81], [7.426, 7.579, 11.962], [2.356, 2.199, 18.839], [2.172, 4.632, 14.88], [0.029, 7.008, 19.455], [5.444, 9.496, 14.975], [8.842, 8.454, 15.054], [2.263, 1.323, 16.336], [2.01, 2.097, 14.33]]}, "structure_after_r2SCAN": {"cell_angstrom": [10.5, 10.5, 29.0], "elements": "Si O O Si O O O O O O O O O O Si O O O O Si O Si O Si O O O Si O O Si O Si Si O O O O O Si O O Si Si Si Si Si O O O O O O Si Si O O O Si Si Si Si O O O O O O Si Si O O O O O Hf O O Hf Hf O O O Hf Hf O Hf O Hf O O Hf O O O O O O O O O O Hf Hf O Hf O Hf Hf Hf O O Hf O O O O O O O O Hf O O O O O O Hf O O Hf O Hf Hf O Hf O Hf Hf Hf O O O O O O Ho Ho O O O O O Ba Ho O Ba O Ho Ho Ho O", "tags": "0110000011001011011111110101001001100110111010111110011011000011000001101222211212122212221112222212212111211111211122111211212112221111222121221111111111111111111", "positions_angstrom": [[5.218, 5.362, 7.772], [1.271, 5.981, 11.338], [8.758, 3.566, 9.228], [4.324, 3.213, 5.883], [1.137, 1.319, 5.699], [6.629, 0.207, 5.901], [0.399, 10.289, 7.853], [4.559, 6.758, 7.213], [3.962, 2.596, 9.32], [3.123, 1.254, 11.859], [2.836, 3.386, 5.241], [2.194, 7.564, 6.429], [0.626, 8.13, 9.907], [7.838, 1.337, 8.018], [2.426, 2.273, 8.925], [9.255, 6.17, 9.984], [4.456, 1.588, 6.012], [8.982, 9.431, 9.281], [4.937, 5.074, 14.219], [9.661, 0.596, 12.832], [5.302, 5.338, 9.368], [3.905, 10.297, 8.967], [2.588, 0.671, 8.745], [4.734, 3.83, 10.067], [0.028, 6.51, 5.28], [9.101, 9.968, 11.824], [10.154, 7.907, 7.434], [10.511, 6.896, 10.879], [5.563, 3.87, 5.007], [4.366, 4.037, 7.305], [1.883, 2.061, 12.534], [4.326, 9.26, 6.06], [7.028, 4.199, 5.709], [9.638, 4.885, 8.918], [9.727, 7.344, 12.23], [3.38, 8.829, 8.425], [7.637, 2.713, 5.917], [4.332, 10.031, 10.486], [5.794, 1.208, 12.098], [1.472, 2.885, 5.977], [6.139, 5.861, 12.018], [6.901, 9.14, 10.694], [6.772, 1.828, 13.231], [0.607, 7.782, 6.111], [1.658, 4.345, 10.667], [0.201, 0.11, 6.232], [8.144, 10.121, 10.485], [4.754, 3.751, 11.72], [6.701, 3.463, 13.359], [8.432, 1.664, 13.163], [4.421, 9.619, 13.022], [1.792, 2.91, 7.569], [9.182, 0.542, 5.92], [5.593, 4.577, 12.815], [7.642, 2.361, 9.304], [9.522, 5.233, 7.33], [6.271, 3.082, 9.68], [1.517, 2.689, 10.172], [10.381, 8.952, 8.666], [7.81, 1.194, 6.417], [5.103, 0.162, 6.453], [3.623, 8.076, 6.999], [0.664, 4.748, 9.349], [8.002, 1.235, 10.429], [5.194, 0.178, 8.061], [0.514, 9.245, 5.396], [6.644, 5.122, 7.004], [0.252, 3.848, 5.504], [9.777, 5.136, 5.743], [4.427, 0.301, 11.943], [1.715, 3.704, 12.281], [8.309, 4.967, 5.021], [7.6, 3.15, 16.257], [5.946, 8.198, 21.777], [5.947, 5.479, 21.592], [2.45, 6.734, 23.174], [2.448, 5.48, 21.592], [9.522, 4.024, 18.164], [9.453, 5.504, 19.499], [5.944, 1.478, 23.166], [7.712, 9.486, 20.022], [4.194, 0.185, 23.53], [0.481, 1.482, 19.475], [7.695, 9.316, 22.063], [0.696, 4.071, 22.08], [2.444, 2.953, 21.784], [4.332, 8.496, 17.676], [7.693, 2.626, 23.6], [9.443, 1.478, 23.168], [9.446, 2.957, 21.787], [7.833, 9.442, 15.809], [4.271, 3.254, 18.024], [5.654, 7.357, 16.643], [7.695, 7.88, 23.596], [2.44, 0.23, 21.579], [9.45, 5.484, 21.598], [9.443, 0.231, 21.579], [2.448, 8.2, 21.776], [8.175, 6.679, 15.987], [0.694, 2.625, 23.601], [5.944, 0.227, 21.578], [5.921, 4.603, 17.801], [4.196, 4.068, 22.072], [2.194, 0.249, 19.463], [0.801, 4.42, 19.992], [5.981, 5.709, 19.515], [4.198, 7.882, 23.595], [2.509, 5.88, 19.343], [7.714, 2.88, 18.267], [0.886, 3.049, 18.282], [7.787, 1.492, 19.828], [4.221, 4.391, 19.896], [5.947, 6.732, 23.175], [4.108, 9.706, 16.118], [4.456, 6.945, 19.397], [7.637, 4.289, 19.948], [7.693, 0.184, 23.535], [4.199, 5.437, 23.547], [5.748, 1.931, 18.423], [7.753, 6.67, 18.943], [8.886, 1.248, 17.691], [4.197, 9.317, 22.059], [6.164, 9.42, 18.035], [2.453, 4.516, 17.89], [7.697, 5.437, 23.553], [1.897, 9.989, 17.61], [9.447, 8.203, 21.785], [0.675, 9.458, 19.946], [9.353, 0.126, 19.388], [5.946, 2.952, 21.781], [0.704, 5.438, 23.556], [2.443, 1.478, 23.167], [3.947, 2.814, 16.179], [6.147, 0.254, 19.518], [7.634, 8.095, 17.338], [9.898, -0.111, 14.272], [0.698, 9.318, 22.061], [0.691, 0.184, 23.536], [9.449, 6.735, 23.181], [0.769, 8.269, 17.608], [7.696, 4.071, 22.078], [4.119, 9.864, 19.668], [4.194, 2.626, 23.596], [0.701, 7.881, 23.594], [0.452, 1.324, 12.247], [0.408, 7.76, 15.816], [2.621, 7.339, 17.836], [8.476, 1.074, 15.61], [6.63, 5.123, 15.758], [3.165, 4.776, 10.192], [0.958, 2.398, 16.481], [7.227, 8.049, 13.565], [6.468, 0.964, 14.574], [9.386, 9.014, 18.006], [3.75, 7.22, 10.853], [7.573, 7.354, 11.634], [2.832, 1.937, 18.568], [2.348, 4.435, 14.917], [0.475, 6.705, 18.976], [5.807, 9.306, 14.687], [9.23, 8.188, 14.467], [2.677, 1.052, 15.992], [2.208, 1.954, 14.11]]}, "notes_on_the_results": {"known_limit": "Where our DFT code holds a lanthanide's 4f shell in the core, it uses pslibrary's PAW files with an added f projector. That projector was set by agreement with VASP, so a repeat in VASP isn't wholly independent. "}, "run_times": ["melt and quench of 2 cells with the learned potential PET-MAD, 64 runs (163 atoms): 2,783 to 5,676 s each on 4 vCPUs (AMD EPYC, Intel Xeon).", "r²SCAN relaxation in our DFT code, 128 runs (163 atoms): 131 to 1,271 s each on 16 vCPUs (AMD EPYC, Intel Xeon).", "HSE06 single point in our DFT code, 4 runs (163 atoms): 660 to 1,453 s each on 16 vCPUs (Intel Xeon)."]}